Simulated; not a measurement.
{"formula": "In6MoO12", "space_group": "R-3", "property": "point defect", "of": {"defect": "F on O's site", "site": ["O", "18f", 0.0172, 0.1768, 0.8814]}, "method": {"name": "HSE06 supercell at one k-point, with the atoms held where r²SCAN left them after a search in PBEsol, and corrected for its size", "program": "VASP 6.6.1, with our DFT code for the band gap and the permittivities, and pydefect 0.10.1 for the correction"}, "notes": ["Charges from +1 to −1 were calculated, in a supercell of 76 atoms whose images lie 9.5 Å apart. There, at one mean-value k-point, away from Γ, VASP relaxed eleven defect structures with PBEsol, and then, with r²SCAN, the best at each charge that the defect held. A relaxation stops, often at its first step in the second functional, once it is predicted to gain under 4 meV more in the first or 8 meV in the second, and that gain is counted. One that runs out of steps may have up to 50 meV left. The size correction (after Kumagai and Oba) uses a static permittivity of 21 to 99 by axis. Of two sites it is on the one that is lowest at a charge of +1, by 0.32 eV in PBEsol. Its other charges were started only there, and on another site its levels may differ.", "Only the nearest neighbours are listed, so longer bonds may be left out.", "In such a compound of Mo, HSE06's gap may be too wide as well as too narrow, and the levels' depths err with it.", "The remaining notes are on the crystal's structure and ground state.", "The gap in r²SCAN is typically 20 to 30% too narrow, by our tests."], "caution": "Some of these results are doubtful; see the notes after them.", "values": {"host_band_gap_eV": 3.67, "stable_charges": null, "transition_levels": [{"charges": "+1/0", "above_valence_band_eV": null, "below_conduction_band_eV": null}]}, "structure": {"cell": {"a": 9.508, "c": 8.951}, "sites": [["In", "18f", 0.0336, 0.2497, 0.6445], ["Mo", "3a", 0, 0, 0], ["O", "18f", 0.0172, 0.1768, 0.8814], ["O", "18f", 0.0195, 0.2187, 0.3946]], "relaxed_in": "r²SCAN", "starting_structure": "a calculated one from the Alexandria database"}, "ground_state": {"method": "r²SCAN", "program": "our DFT code", "energy_above_hull_meV_per_atom": 32, "magnetic_order": "none"}, "notes_on_the_results": {"notes": ["VASP then ran HSE06 on two of the defect's structures and on the perfect cell, with the atoms held. Those are the states that were stable in r²SCAN or might become so, and the hybrid hasn't tested any other charge. The valence-band top is the perfect cell's highest level, moved by r²SCAN's step from its k-point to the true top, and the gap of 3.7 eV is HSE06's by our DFT code.", "The study in r²SCAN has these doubts. An electron traps itself beside it by 0.64 eV, and in the perfect crystal by 0.64 eV, so the defect hardly binds it, and the energy and levels at a charge of 0 aren't counted. The hybrid ran only on its structures, so a level beside a charge of 0 isn't settled here either.", "As the Fermi level rises through the gap, the defect's charge seems to go from +1 to 0. (+1/0) isn't settled, and came out 3.05 eV above the valence-band top and 0.62 eV below the conduction-band bottom. No negative state was found to be stable in the gap (but no starting structure put a second electron into the first one's distortion).", "Counting from the valence-band top, the study from r²SCAN's energies, in the same gap, has (+1/0) at 3.03 eV. That study's energy at a charge of 0 isn't plain r²SCAN's, whose self-interaction tends to spread a carrier. The trapped electron's energy is taken from its orbital, as calculated in the same structure without that carrier. Not all of that study's levels are settled.", "At a charge of +1, it has 1 Mo at 2.22 Å, 2 In at 2.23 to 2.35 Å and 3 O at 2.61 to 2.65 Å, where O had 1 Mo at 1.92 Å, 2 In at 2.21 to 2.29 Å and 3 O at 2.66 to 2.74 Å. At a charge of 0, with one unpaired electron and 83% of the atoms' spin on one Mo, it has 1 Mo at 2.22 Å, 2 In at 2.23 to 2.37 Å and 3 O at 2.59 to 2.65 Å, where O had 1 Mo at 1.92 Å, 2 In at 2.21 to 2.29 Å and 3 O at 2.66 to 2.74 Å.", "With self-interaction taken out, the study in r²SCAN traps an electron 0.64 eV from the conduction-band bottom, at a charge of 0. Methods can differ by half an eV or more on such a carrier, even on one structure.", "At a charge of −1 the extra electrons spread widely from each of the search's usual starting structures that settled in PBEsol, whose conduction band lies too low. So four distorted starting structures were relaxed again at a k-point where that band lies 0.06 eV higher. None gave a settled structure with those electrons localised in the gap. A DX centre isn't ruled out."], "on_the_method": {"known_error": "Twenty donors' levels were 0.13 eV from measured ones on average, but the eight deeper than 0.1 eV were 0.3 off and the worst 1.2."}}, "run_times": {"this_property": ["Our DFT code, r²SCAN single point (19 atoms, 54 k-points): 9 s on 4 vCPUs (Intel Xeon 6975P-C).", "Our DFT code, HSE06 single point with band energies (19 atoms, 54 k-points, bands at 3 k-points): 57 s on 16 vCPUs (AMD EPYC).", "Our DFT code, r²SCAN single point with band energies (19 atoms, 100 k-points, bands at 4 k-points): 5 s on 16 vCPUs (Intel Xeon).", "Our DFT code, r²SCAN DFPT Γ-point phonons, permittivity and Born charges with their ground state (19 atoms, 81 k-points, further k-points of its own for the field's response): 62 s on 16 vCPUs (AMD EPYC).", "Our DFT code, r²SCAN DFPT Γ-point phonons with their ground state (19 atoms, 275 k-points): 84 s on 16 vCPUs (AMD EPYC).", "pydefect, finite-size charge corrections, 18 runs: 2 to 4 s each on 4 vCPUs, summing to 46 s.", "Its runs, timed or not, include those on the perfect crystal, and the semilocal search for the defect's structures."]}}